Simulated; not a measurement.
{"material": "amorphous SiO₂/largely crystalline HfO₂ with an oxide layer of 50% Gd and 50% Nb", "family": "dipole layers between amorphous silica and largely crystalline hafnia", "design": {"dopant": "Nb", "codopant": "Gd", "share": 50}, "added_cations_1e14_per_cm2": {"Gd": 3.63, "Nb": 3.63}, "method": "Learned potentials made this structure. NEP89 quenched the two films, and PET-MAD relaxed them, and then, with every mass set to 25 u, melted the middle of the stack at 5000 K, held it at 3200 K for 4.5 ps, cooled it to 1400 K in 9 ps and then to 100 K, and relaxed it. r²SCAN in VASP at 420 eV (PAW, Γ point, dipole correction) then relaxed it for up to 12 steps, towards 0.12 eV/Å. Atoms tagged 0 stayed where the potentials put them, and those tagged 2 moved as one body. A threshold shift is the vacuum step of a blank, which is the same stack with a layer of HfO₂, less this stack's. The learned potential is poor for open 4f shells, so it melted Y in place of Gd, and only the DFT relaxation tells the two apart. There Gd is trivalent, with its 4f electrons held in the core, so their levels are left out of the gap. Our DFT code has no PAW file of Eu, Gd or Yb with 4f in the core, so VASP calculated these cells. The undoped ones are our DFT code's.", "check_against_measurements": "This method missed its check: for six elements, differences between mean shifts were 0.32 V off, where 0.25 was allowed and predicting no change gives 0.44. That supports a large change's direction, and not its size. The other quantities are unchecked. Measured with Gd alone, in other stacks: about −0.35 V from a cap of unknown dose, though +0.11 V without the gate's silicon overlayer (Caraveo-Frescas et al., Applied Physics Letters, 2012). No measured shift was compared for Nb.", "limits": "There is no silicon channel, gate metal or fixed charge, and the layer was put at the interface by hand. The potentials have no explicit long-range electrostatics. PET-MAD's energies favour large dipoles more than r²SCAN's do, so it probably exaggerates differences between layers. The slab's free faces can set its gap. The melt's height is fixed by an assumed volume for each oxide, which the added thickness mostly repeats.", "note": "This is one small glass. Its step scatters from glass to glass by 0.6 to 1.2 V, depending on the layer, so only the mean of many is a prediction. A state's shares are of its weight inside VASP's PAW spheres, and another division would give other shares.", "zero_of_the_shifts": "The blank only adds HfO₂ to HfO₂, which should shift nothing, yet its vacuum step lies 0.26 ± 0.05 V from that of the stack with no layer, for an unknown cause. So the zero of these shifts is unsure by about that much, and those from the blank were mostly more negative than the measured ones. This layer's mean shift is negative from the blank and positive from the stack with no layer, so the calculation doesn't show which way it moves a threshold.", "threshold_shift_of_all_cells_V": {"mean": -0.213, "standard_error": 0.074, "cells": 127, "mean_from_the_stack_with_no_layer": 0.05}, "left_out_of_the_mean_because": "the gap was under 0.2 eV", "r2SCAN": {"vacuum_step_hafnia_less_silica_eV": -3.635, "slab_gap_eV": 0.089, "highest_filled_state_shares": {"O": 0.97, "Si": 0.03, "Hf": 0.0, "Gd": 0.0, "Nb": 0.0}, "lowest_empty_state_shares": {"O": 0.14, "Si": 0.0, "Hf": 0.02, "Gd": 0.02, "Nb": 0.81}, "threshold_shift_V": 2.135, "largest_force_left_eV_per_angstrom": 0.336, "dopants": {"Gd": {"effective_coordination_number": 5.29, "oxygen_bond_angstrom": 2.296, "share_of_its_oxygens_on_Si": 0.21, "share_of_its_oxygens_on_Hf": 0.68}, "Nb": {"effective_coordination_number": 4.64, "oxygen_bond_angstrom": 1.925, "share_of_its_oxygens_on_Si": 0.47, "share_of_its_oxygens_on_Hf": 0.29}}, "Si_O_Si_bridges": 40, "oxygens_on_one_Si": 16, "O_O_bonds": 0}, "structure_from_the_learned_potentials": {"cell_angstrom": [10.5, 10.5, 30.0], "elements": "O Si O O O O Si O O O Si O O O Si O O Si O Si O Si O O O Si O Si Si O Si Si O O O O Si O O O O O Si O O O O O Si Si Si Si O O O O O O O O Si O O Si Si Si O O Si O Si O O Hf O Hf Hf Hf Hf O Hf O Hf Hf O O Hf O Hf O Hf O Hf O O Hf O O O Hf O Hf O O O O O O O O O O Hf O O O O O O O O O O O Hf Hf Hf O Hf O O Hf O O O O Hf O Hf O Hf O O O Gd Gd O Nb Gd O O Nb O O Nb O O O O O O O O O Nb Gd O O", "tags": "010100001001101001000101011101000010001111011110110101011011111010010011112211221221121212112222111112212221122121222111122212211112121112222121111111111111111111111111", "positions_angstrom": [[2.121, 7.28, 5.418], [6.524, 9.864, 9.528], [10.264, 1.556, 8.153], [3.144, 2.218, 14.637], [2.691, 8.242, 7.908], [8.355, 8.876, 6.973], [4.831, 10.38, 6.302], [0.05, 10.174, 6.192], [7.779, 1.779, 10.931], [6.27, 8.581, 8.54], [0.687, 0.964, 6.929], [0.626, 0.731, 14.21], [9.82, 6.839, 11.788], [10.127, 7.461, 5.789], [10.126, 1.51, 13.193], [0.096, 8.623, 8.205], [5.405, 4.219, 6.568], [5.944, 4.792, 10.086], [1.073, 3.748, 7.758], [0.381, 2.865, 8.912], [3.674, 9.359, 5.723], [8.528, 4.564, 8.972], [3.021, 3.514, 5.895], [7.413, 10.317, 12.776], [0.8, 4.905, 5.434], [6.336, 7.966, 16.408], [6.833, 6.955, 12.829], [3.934, 2.73, 13.31], [0.868, 6.426, 6.002], [5.749, 3.171, 10.133], [1.425, 3.586, 6.183], [3.498, 0.993, 8.524], [4.831, 1.484, 5.828], [4.603, 10.494, 7.894], [6.673, 0.842, 8.824], [6.742, 6.724, 6.811], [9.913, 8.779, 6.743], [4.023, 2.496, 8.126], [3.355, 0.884, 10.11], [1.668, 7.36, 12.69], [4.574, 7.918, 11.883], [8.61, 5.104, 13.988], [6.857, 8.356, 7.055], [1.197, 5.043, 11.427], [0.325, 2.855, 12.631], [9.791, 3.792, 9.676], [5.207, 5.394, 11.401], [1.055, 6.288, 7.62], [0.888, 6.601, 11.435], [5.316, 6.597, 12.43], [1.317, 7.613, 8.51], [8.236, 0.302, 11.476], [0.813, 2.128, 5.78], [1.398, 2.646, 10.177], [2.126, 0.716, 7.672], [4.687, 1.527, 12.462], [4.33, 6.467, 13.761], [6.137, 9.443, 6.059], [8.913, 5.64, 7.92], [1.398, 7.319, 10.097], [4.211, 0.401, 11.382], [7.535, 5.112, 10.213], [3.246, 8.851, 14.899], [5.452, 5.758, 7.181], [6.987, 2.242, 9.566], [3.242, 7.932, 6.39], [4.287, 6.706, 6.574], [5.43, 10.073, 10.727], [4.372, 2.923, 6.583], [5.309, 5.519, 8.788], [1.424, 3.45, 11.589], [7.957, 9.692, 10.319], [3.8, 6.91, 20.024], [3.205, 9.133, 16.961], [2.619, 3.265, 22.561], [4.37, 4.679, 23.047], [0.05, 5.478, 19.426], [9.908, 2.633, 20.51], [4.369, 9.926, 23.06], [6.124, 5.791, 22.766], [3.34, 2.49, 20.545], [9.618, 3.261, 22.565], [0.869, 4.676, 23.047], [0.895, 0.062, 19.04], [1.11, 10.249, 16.975], [2.619, 0.539, 22.764], [9.392, 8.349, 20.453], [4.368, 8.552, 24.532], [1.692, 1.345, 15.732], [7.865, 3.304, 24.519], [4.214, 5.186, 19.085], [1.448, 1.76, 20.132], [9.62, 2.01, 24.149], [2.618, 8.513, 22.577], [4.366, 3.307, 24.518], [0.87, 9.925, 23.06], [6.538, 8.973, 15.176], [6.904, 1.349, 18.352], [10.023, 9.039, 18.735], [8.985, 1.99, 17.286], [8.811, 0.209, 16.274], [7.871, 4.677, 23.05], [0.869, 6.111, 24.578], [7.889, 9.777, 20.833], [4.37, 0.868, 24.577], [6.116, 3.267, 22.563], [6.117, 8.514, 22.577], [0.636, 4.303, 20.923], [8.816, 6.583, 19.702], [0.87, 0.867, 24.578], [0.872, 3.305, 24.517], [0.765, 9.652, 20.92], [2.62, 7.258, 24.156], [0.705, 7.091, 20.502], [7.875, 6.111, 24.58], [9.619, 0.534, 22.769], [6.121, 0.539, 22.766], [9.682, 1.189, 19.035], [6.29, 1.536, 15.291], [3.146, 9.992, 12.265], [1.907, 5.231, 18.56], [9.621, 5.789, 22.762], [9.618, 8.51, 22.575], [4.369, 6.112, 24.576], [6.772, 0.927, 20.269], [7.868, 9.924, 23.062], [6.12, 2.015, 24.147], [9.361, 3.844, 18.995], [2.396, 8.059, 20.559], [4.73, 1.07, 20.58], [2.39, 5.052, 15.272], [2.62, 2.015, 24.146], [7.761, 7.738, 17.18], [2.618, 5.791, 22.762], [5.08, 8.556, 17.268], [9.779, 0.487, 11.968], [7.474, 0.129, 14.698], [7.87, 0.866, 24.582], [9.621, 7.257, 24.156], [0.87, 8.552, 24.532], [6.121, 7.26, 24.158], [0.348, 2.434, 16.664], [7.865, 8.551, 24.533], [6.03, 6.409, 15.874], [5.131, 1.958, 17.174], [9.825, 8.682, 16.579], [2.885, 3.339, 12.25], [8.653, 6.754, 13.276], [7.191, 3.434, 14.528], [5.209, 3.947, 16.297], [1.578, 7.737, 16.637], [1.635, 5.889, 16.79], [5.017, 3.876, 13.801], [3.471, 0.593, 16.794], [4.395, 5.325, 15.449], [4.14, 4.325, 20.93], [3.808, 3.09, 18.7], [2.612, 9.306, 18.997], [7.973, 2.261, 20.899], [3.706, 6.114, 17.099], [8.731, 1.883, 13.998], [10.259, 5.919, 17.283], [9.277, 7.91, 14.548], [6.085, 5.217, 18.807], [3.19, 8.342, 13.128], [7.818, 5.515, 17.738], [7.687, 3.206, 8.48], [7.987, 3.567, 16.563]]}, "structure_after_r2SCAN": {"cell_angstrom": [10.5, 10.5, 30.0], "elements": "O Si O O O O Si O O O Si O O O Si O O Si O Si O Si O O O Si O Si Si O Si Si O O O O Si O O O O O Si O O O O O Si Si Si Si O O O O O O O O Si O O Si Si Si O O Si O Si O O Hf O Hf Hf Hf Hf O Hf O Hf Hf O O Hf O Hf O Hf O Hf O O Hf O O O Hf O Hf O O O O O O O O O O Hf O O O O O O O O O O O Hf Hf Hf O Hf O O Hf O O O O Hf O Hf O Hf O O O Gd Gd O Nb Gd O O Nb O O Nb O O O O O O O O O Nb Gd O O", "tags": "010100001001101001000101011101000010001111011110110101011011111010010011112211221221121212112222111112212221122121222111122212211112121112222121111111111111111111111111", "positions_angstrom": [[2.121, 7.28, 5.418], [6.64, 9.824, 9.476], [10.264, 1.556, 8.153], [3.466, 1.839, 14.654], [2.691, 8.242, 7.908], [8.355, 8.876, 6.973], [4.831, 10.38, 6.302], [0.05, 10.174, 6.192], [7.948, 1.664, 10.874], [6.27, 8.581, 8.54], [0.687, 0.964, 6.929], [1.001, 0.424, 13.956], [9.866, 6.52, 11.589], [10.127, 7.461, 5.789], [10.431, 1.234, 13.029], [0.096, 8.623, 8.205], [5.405, 4.219, 6.568], [5.999, 4.694, 9.999], [1.073, 3.748, 7.758], [0.381, 2.865, 8.912], [3.674, 9.359, 5.723], [8.616, 4.57, 8.918], [3.021, 3.514, 5.895], [7.758, 10.024, 12.567], [0.8, 4.905, 5.434], [6.573, 7.564, 16.224], [6.838, 6.953, 12.519], [4.079, 2.426, 13.254], [0.868, 6.426, 6.002], [5.876, 3.066, 10.061], [1.425, 3.586, 6.183], [3.498, 0.993, 8.524], [4.831, 1.484, 5.828], [4.603, 10.494, 7.894], [6.738, 0.798, 8.786], [6.742, 6.724, 6.811], [9.913, 8.779, 6.743], [4.023, 2.496, 8.126], [3.448, 0.807, 10.114], [1.609, 7.227, 12.662], [4.462, 7.644, 11.627], [8.534, 5.007, 13.867], [6.857, 8.356, 7.055], [1.46, 4.912, 11.443], [0.459, 2.699, 12.587], [9.854, 3.814, 9.729], [5.249, 5.147, 11.368], [1.055, 6.288, 7.62], [0.965, 6.422, 11.353], [5.328, 6.441, 12.264], [1.317, 7.613, 8.51], [8.502, 0.165, 11.279], [0.813, 2.128, 5.78], [1.465, 2.567, 10.114], [2.126, 0.716, 7.672], [4.888, 1.299, 12.404], [4.486, 6.32, 13.682], [6.137, 9.443, 6.059], [8.961, 5.597, 7.841], [1.455, 7.25, 10.082], [4.34, 0.231, 11.309], [7.571, 5.071, 10.152], [3.319, 8.656, 14.794], [5.452, 5.758, 7.181], [7.138, 2.176, 9.51], [3.242, 7.932, 6.39], [4.287, 6.706, 6.574], [5.583, 9.92, 10.718], [4.372, 2.923, 6.583], [5.309, 5.519, 8.788], [1.565, 3.3, 11.548], [8.148, 9.621, 10.097], [4.033, 6.133, 19.917], [3.431, 8.616, 16.819], [2.836, 2.33, 22.337], [4.586, 3.744, 22.823], [0.252, 4.682, 19.167], [10.156, 1.832, 20.275], [4.586, 8.992, 22.836], [6.34, 4.856, 22.543], [3.597, 1.725, 20.251], [9.834, 2.326, 22.341], [1.086, 3.742, 22.823], [1.122, -0.699, 18.873], [1.372, 9.681, 16.83], [2.835, -0.396, 22.54], [9.629, 7.544, 20.211], [4.584, 7.618, 24.308], [2.0, 0.802, 15.594], [8.082, 2.369, 24.296], [4.463, 4.464, 18.91], [1.693, 0.962, 19.964], [9.836, 1.076, 23.925], [2.835, 7.578, 22.353], [4.582, 2.372, 24.294], [1.087, 8.99, 22.836], [6.699, 8.6, 15.015], [7.19, 0.71, 18.118], [10.272, 8.3, 18.535], [9.295, 1.47, 17.09], [9.131, -0.301, 16.072], [8.088, 3.742, 22.826], [1.085, 5.176, 24.354], [8.124, 8.948, 20.619], [4.586, -0.067, 24.353], [6.333, 2.332, 22.339], [6.333, 7.58, 22.353], [0.82, 3.497, 20.698], [9.032, 5.817, 19.423], [1.086, -0.068, 24.355], [1.088, 2.371, 24.294], [0.976, 8.814, 20.733], [2.836, 6.323, 23.932], [0.906, 6.274, 20.253], [8.091, 5.176, 24.357], [9.836, -0.401, 22.545], [6.338, -0.396, 22.543], [9.952, 0.445, 18.786], [6.611, 1.041, 15.017], [3.26, 9.84, 12.19], [2.121, 4.528, 18.379], [9.837, 4.854, 22.539], [9.834, 7.576, 22.352], [4.586, 5.177, 24.352], [7.044, 0.138, 19.978], [8.084, 8.99, 22.838], [6.336, 1.08, 23.924], [9.608, 3.029, 18.749], [2.582, 7.25, 20.325], [5.023, 0.365, 20.263], [2.672, 4.592, 15.021], [2.837, 1.081, 23.922], [8.001, 7.301, 16.979], [2.834, 4.856, 22.538], [5.302, 8.046, 17.118], [10.067, 0.342, 11.709], [7.825, -0.374, 14.483], [8.086, -0.069, 24.358], [9.837, 6.322, 23.932], [1.086, 7.618, 24.308], [6.338, 6.325, 23.934], [0.674, 1.886, 16.507], [8.081, 7.616, 24.31], [6.292, 5.999, 15.712], [5.442, 1.431, 16.883], [10.081, 8.146, 16.334], [2.982, 3.019, 12.256], [8.623, 6.619, 13.013], [7.467, 2.983, 14.26], [5.616, 3.509, 16.091], [1.846, 7.167, 16.469], [1.89, 5.299, 16.6], [5.162, 3.596, 13.664], [3.704, 0.07, 16.738], [4.694, 4.896, 15.241], [4.368, 3.512, 20.731], [4.011, 2.44, 18.456], [2.828, 8.565, 18.831], [8.223, 1.452, 20.651], [3.95, 5.486, 16.999], [9.064, 1.452, 13.906], [10.486, 5.267, 17.076], [9.263, 7.908, 14.208], [6.33, 4.49, 18.666], [3.214, 8.15, 12.992], [7.95, 4.983, 17.427], [7.84, 3.151, 8.452], [8.298, 3.011, 16.316]]}, "run_times": ["melt and quench of 2 cells with the learned potential PET-MAD, 64 runs (168 atoms): 2,176 to 6,065 s each on 4 vCPUs (AMD EPYC, Intel Xeon).", "r²SCAN relaxation in VASP, 128 runs (168 atoms): 936 to 8,833 s each on 16 vCPUs (AMD EPYC, Intel Xeon).", "HSE06 single point in VASP, 4 runs (168 atoms): 1,689 to 2,091 s each on 16 vCPUs (AMD EPYC)."]}